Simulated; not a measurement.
{"formula": "Cu3GeO2(PO4)2", "space_group": "P2_1/m", "property": "shifts of the vibrations at Γ with pressure", "method": {"name": "harmonic modes at Γ, from force constants by displacements in r²SCAN, in cells with 2% less and more volume, with the shape and atoms relaxed, in the same magnetic order", "program": "The DFT code, with our own scripts for the modes and their slopes", "known_error": "We haven't tested a magnet's slopes against measurement, but in 14 insulators without moments, half of 62 measured slopes, all under 10 cm⁻¹ per GPa, were met within 0.4."}, "notes": ["A Grüneisen parameter is −d ln ν/d ln V, and a slope is that times the frequency over the bulk modulus, both at zero pressure and 0 K.", "In our tests, two codes' Grüneisen parameters differed by up to 0.15 for lines above 170 cm⁻¹, and mostly by up to 0.4 for those from 90 to 150, and none under 90 was compared. For a line near 90 cm⁻¹ that pressure softens fast, they were −5.9 and −4.4.", "Polar modes are taken at their transverse frequencies.", "The cell's angles change too, so the axes' changes needn't add up to the volume's.", "The remaining notes are on the crystal's structure and ground state.", "r²SCAN can choose the wrong magnetic order, or give one to a crystal that really has none."], "caution": "Some of these results are doubtful; see the notes after them.", "values": {"highest_mode_slope_cm-1_per_GPa": 3.3, "highest_mode_gruneisen_parameter": 0.25, "least_gruneisen_parameter_of_modes_from_50_cm-1": null, "modes": [{"frequency_cm-1": 64, "symmetry": "Au", "allowed_in": "infrared", "gruneisen_parameter": -5.3, "slope_cm-1_per_GPa": -3.9, "kinetic_energy_and_motion": "Cu 93%"}, {"frequency_cm-1": 77, "symmetry": "Bg", "allowed_in": "Raman", "gruneisen_parameter": null, "slope_cm-1_per_GPa": null, "kinetic_energy_and_motion": "Cu 86%"}, {"frequency_cm-1": 80, "symmetry": "Ag", "allowed_in": "Raman", "gruneisen_parameter": 1.7, "slope_cm-1_per_GPa": 1.6, "kinetic_energy_and_motion": "Cu 75%, O 18%"}, {"frequency_cm-1": 82, "symmetry": "Au", "allowed_in": "infrared", "gruneisen_parameter": 1.2, "slope_cm-1_per_GPa": 1.1, "kinetic_energy_and_motion": "Cu 64%, O 31%"}, {"frequency_cm-1": 94, "symmetry": "Bu", "allowed_in": "infrared", "gruneisen_parameter": -2.1, "slope_cm-1_per_GPa": -2.4, "kinetic_energy_and_motion": "Cu 73%"}, {"frequency_cm-1": 102, "symmetry": "Bg", "allowed_in": "Raman", "gruneisen_parameter": -0.1, "slope_cm-1_per_GPa": -0.1, "kinetic_energy_and_motion": "O 58%, Cu 20%"}, {"frequency_cm-1": 114, "symmetry": "Ag", "allowed_in": "Raman", "gruneisen_parameter": 0.3, "slope_cm-1_per_GPa": 0.4, "kinetic_energy_and_motion": "O 49%, P 21%, Ge 20%; shifts PO₄ groups"}, {"frequency_cm-1": 116, "symmetry": "Au", "allowed_in": "infrared", "gruneisen_parameter": 1.8, "slope_cm-1_per_GPa": 2.4, "kinetic_energy_and_motion": "O 66%, Cu 28%; turns PO₄ groups"}, {"frequency_cm-1": 120, "symmetry": "Bu", "allowed_in": "infrared", "gruneisen_parameter": 0.2, "slope_cm-1_per_GPa": 0.2, "kinetic_energy_and_motion": "Cu 84%"}, {"frequency_cm-1": 131, "symmetry": "Bg", "allowed_in": "Raman", "gruneisen_parameter": 0.2, "slope_cm-1_per_GPa": 0.3, "kinetic_energy_and_motion": "O 58%, Cu 22%"}, {"frequency_cm-1": 135, "symmetry": "Au", "allowed_in": "infrared", "gruneisen_parameter": 0.4, "slope_cm-1_per_GPa": 0.6, "kinetic_energy_and_motion": "O 66%, Cu 16%"}, {"frequency_cm-1": 139, "symmetry": "Bg", "allowed_in": "Raman", "gruneisen_parameter": 1.4, "slope_cm-1_per_GPa": 2.3, "kinetic_energy_and_motion": "O 67%, Cu 27%"}, {"frequency_cm-1": 145, "symmetry": "Bu", "allowed_in": "infrared", "gruneisen_parameter": -0.9, "slope_cm-1_per_GPa": -1.5, "kinetic_energy_and_motion": "O 67%, Cu 16%"}, {"frequency_cm-1": 150, "symmetry": "Au", "allowed_in": "infrared", "gruneisen_parameter": 0.4, "slope_cm-1_per_GPa": 0.7, "kinetic_energy_and_motion": "Cu 70%, O 27%"}, {"frequency_cm-1": 154, "symmetry": "Ag", "allowed_in": "Raman", "gruneisen_parameter": 1.1, "slope_cm-1_per_GPa": 1.9, "kinetic_energy_and_motion": "Ge 44%, O 35%"}, {"frequency_cm-1": 157, "symmetry": "Au", "allowed_in": "infrared", "gruneisen_parameter": 0.7, "slope_cm-1_per_GPa": 1.4, "kinetic_energy_and_motion": "O 54%, P 20%, Cu 19%"}, {"frequency_cm-1": 162, "symmetry": "Ag", "allowed_in": "Raman", "gruneisen_parameter": 0.4, "slope_cm-1_per_GPa": 0.8, "kinetic_energy_and_motion": "O 59%, Ge 20%, Cu 19%"}, {"frequency_cm-1": 163, "symmetry": "Bg", "allowed_in": "Raman", "gruneisen_parameter": 1.1, "slope_cm-1_per_GPa": 2.1, "kinetic_energy_and_motion": "Cu 51%, O 38%"}, {"frequency_cm-1": 169, "symmetry": "Au", "allowed_in": "infrared", "gruneisen_parameter": 0.6, "slope_cm-1_per_GPa": 1.3, "kinetic_energy_and_motion": "O 72%, Cu 26%; turns PO₄ groups"}, {"frequency_cm-1": 175, "symmetry": "Bu", "allowed_in": "infrared", "gruneisen_parameter": 0.1, "slope_cm-1_per_GPa": 0.2, "kinetic_energy_and_motion": "O 48%, Cu 29%"}, {"frequency_cm-1": 180, "symmetry": "Ag", "allowed_in": "Raman", "gruneisen_parameter": 0.62, "slope_cm-1_per_GPa": 1.3, "kinetic_energy_and_motion": "O 51%, Cu 18%, Ge 16%"}, {"frequency_cm-1": 184, "symmetry": "Bu", "allowed_in": "infrared", "gruneisen_parameter": 0.88, "slope_cm-1_per_GPa": 1.9, "kinetic_energy_and_motion": "O 59%, Ge 26%"}, {"frequency_cm-1": 185, "symmetry": "Bg", "allowed_in": "Raman", "gruneisen_parameter": 0.6, "slope_cm-1_per_GPa": 1.3, "kinetic_energy_and_motion": "O 80%"}, {"frequency_cm-1": 198, "symmetry": "Au", "allowed_in": "infrared", "gruneisen_parameter": -0.02, "slope_cm-1_per_GPa": 0.0, "kinetic_energy_and_motion": "Cu 72%, O 26%"}, {"frequency_cm-1": 202, "symmetry": "Ag", "allowed_in": "Raman", "gruneisen_parameter": 0.41, "slope_cm-1_per_GPa": 1.0, "kinetic_energy_and_motion": "O 52%, Cu 23%, P 22%; shifts PO₄ groups"}, {"frequency_cm-1": 204, "symmetry": "Bg", "allowed_in": "Raman", "gruneisen_parameter": 0.17, "slope_cm-1_per_GPa": 0.4, "kinetic_energy_and_motion": "O 78%; turns PO₄ groups"}, {"frequency_cm-1": 211, "symmetry": "Bu", "allowed_in": "infrared", "gruneisen_parameter": 0.73, "slope_cm-1_per_GPa": 1.8, "kinetic_energy_and_motion": "O 41%, Cu 37%, P 16%"}, {"frequency_cm-1": 217, "symmetry": "Au", "allowed_in": "infrared", "gruneisen_parameter": -0.02, "slope_cm-1_per_GPa": -0.1, "kinetic_energy_and_motion": "O 70%, Cu 23%"}, {"frequency_cm-1": 224, "symmetry": "Ag", "allowed_in": "Raman", "gruneisen_parameter": 0.73, "slope_cm-1_per_GPa": 1.9, "kinetic_energy_and_motion": "Cu 59%, O 30%"}, {"frequency_cm-1": 230, "symmetry": "Bu", "allowed_in": "infrared", "gruneisen_parameter": 0.56, "slope_cm-1_per_GPa": 1.5, "kinetic_energy_and_motion": "Cu 76%, O 17%"}, {"frequency_cm-1": 246, "symmetry": "Bg", "allowed_in": "Raman", "gruneisen_parameter": 0.06, "slope_cm-1_per_GPa": 0.2, "kinetic_energy_and_motion": "O 78%, Cu 19%"}, {"frequency_cm-1": 248, "symmetry": "Au", "allowed_in": "infrared", "gruneisen_parameter": 0.49, "slope_cm-1_per_GPa": 1.4, "kinetic_energy_and_motion": "O 62%, Cu 37%"}, {"frequency_cm-1": 258, "symmetry": "Ag", "allowed_in": "Raman", "gruneisen_parameter": 0.29, "slope_cm-1_per_GPa": 0.9, "kinetic_energy_and_motion": "O 68%, Cu 22%"}, {"frequency_cm-1": 276, "symmetry": "Bu", "allowed_in": "infrared", "gruneisen_parameter": 0.38, "slope_cm-1_per_GPa": 1.2, "kinetic_energy_and_motion": "Cu 57%, O 41%"}, {"frequency_cm-1": 280, "symmetry": "Bg", "allowed_in": "Raman", "gruneisen_parameter": 0.0, "slope_cm-1_per_GPa": 0.0, "kinetic_energy_and_motion": "Ge 39%, O 38%, Cu 19%"}, {"frequency_cm-1": 283, "symmetry": "Bu", "allowed_in": "infrared", "gruneisen_parameter": 0.41, "slope_cm-1_per_GPa": 1.4, "kinetic_energy_and_motion": "Cu 40%, O 34%, Ge 18%"}, {"frequency_cm-1": 293, "symmetry": "Ag", "allowed_in": "Raman", "gruneisen_parameter": 0.44, "slope_cm-1_per_GPa": 1.5, "kinetic_energy_and_motion": "O 91%"}, {"frequency_cm-1": 308, "symmetry": "Bu", "allowed_in": "infrared", "gruneisen_parameter": 0.53, "slope_cm-1_per_GPa": 1.9, "kinetic_energy_and_motion": "O 63%, Cu 26%"}, {"frequency_cm-1": 312, "symmetry": "Ag", "allowed_in": "Raman", "gruneisen_parameter": 0.55, "slope_cm-1_per_GPa": 2.0, "kinetic_energy_and_motion": "O 53%, Cu 34%"}, {"frequency_cm-1": 322, "symmetry": "Au", "allowed_in": "infrared", "gruneisen_parameter": 0.3, "slope_cm-1_per_GPa": 1.1, "kinetic_energy_and_motion": "O 36%, Ge 33%, Cu 30%"}, {"frequency_cm-1": 323, "symmetry": "Bu", "allowed_in": "infrared", "gruneisen_parameter": 0.4, "slope_cm-1_per_GPa": 1.5, "kinetic_energy_and_motion": "O 72%, Cu 21%"}, {"frequency_cm-1": 357, "symmetry": "Bg", "allowed_in": "Raman", "gruneisen_parameter": 1.13, "slope_cm-1_per_GPa": 4.7, "kinetic_energy_and_motion": "O 86%; turns PO₄ groups"}, {"frequency_cm-1": 357, "symmetry": "Ag", "allowed_in": "Raman", "gruneisen_parameter": 0.66, "slope_cm-1_per_GPa": 2.8, "kinetic_energy_and_motion": "O 69%, Ge 17%"}, {"frequency_cm-1": 358, "symmetry": "Au", "allowed_in": "infrared", "gruneisen_parameter": 0.27, "slope_cm-1_per_GPa": 1.1, "kinetic_energy_and_motion": "O 60%, Cu 26%"}, {"frequency_cm-1": 379, "symmetry": "Bu", "allowed_in": "infrared", "gruneisen_parameter": 1.01, "slope_cm-1_per_GPa": 4.5, "kinetic_energy_and_motion": "O 60%, P 15%"}, {"frequency_cm-1": 380, "symmetry": "Bg", "allowed_in": "Raman", "gruneisen_parameter": 0.47, "slope_cm-1_per_GPa": 2.1, "kinetic_energy_and_motion": "O 73%, P 22%"}, {"frequency_cm-1": 381, "symmetry": "Bu", "allowed_in": "infrared", "gruneisen_parameter": 0.73, "slope_cm-1_per_GPa": 3.2, "kinetic_energy_and_motion": "O 89%; bends PO₄ groups"}, {"frequency_cm-1": 387, "symmetry": "Ag", "allowed_in": "Raman", "gruneisen_parameter": 0.71, "slope_cm-1_per_GPa": 3.2, "kinetic_energy_and_motion": "O 87%; bends PO₄ groups"}, {"frequency_cm-1": 396, "symmetry": "Ag", "allowed_in": "Raman", "gruneisen_parameter": 1.22, "slope_cm-1_per_GPa": 5.6, "kinetic_energy_and_motion": "O 66%, Ge 23%"}, {"frequency_cm-1": 402, "symmetry": "Bu", "allowed_in": "infrared", "gruneisen_parameter": 1.02, "slope_cm-1_per_GPa": 4.8, "kinetic_energy_and_motion": "O 57%, Ge 24%"}, {"frequency_cm-1": 412, "symmetry": "Au", "allowed_in": "infrared", "gruneisen_parameter": 1.24, "slope_cm-1_per_GPa": 6.0, "kinetic_energy_and_motion": "O 66%, Cu 27%"}, {"frequency_cm-1": 414, "symmetry": "Bg", "allowed_in": "Raman", "gruneisen_parameter": 0.51, "slope_cm-1_per_GPa": 2.5, "kinetic_energy_and_motion": "O 84%"}, {"frequency_cm-1": 431, "symmetry": "Au", "allowed_in": "infrared", "gruneisen_parameter": 0.91, "slope_cm-1_per_GPa": 4.6, "kinetic_energy_and_motion": "O 85%; bends PO₄ groups"}, {"frequency_cm-1": 447, "symmetry": "Bg", "allowed_in": "Raman", "gruneisen_parameter": 0.97, "slope_cm-1_per_GPa": 5.1, "kinetic_energy_and_motion": "O 92%; bends PO₄ groups"}, {"frequency_cm-1": 457, "symmetry": "Au", "allowed_in": "infrared", "gruneisen_parameter": 0.27, "slope_cm-1_per_GPa": 1.4, "kinetic_energy_and_motion": "O 88%; bends PO₄ groups"}, {"frequency_cm-1": 458, "symmetry": "Ag", "allowed_in": "Raman", "gruneisen_parameter": 0.19, "slope_cm-1_per_GPa": 1.0, "kinetic_energy_and_motion": "O 81%, P 16%; bends PO₄ groups"}, {"frequency_cm-1": 465, "symmetry": "Bu", "allowed_in": "infrared", "gruneisen_parameter": 0.21, "slope_cm-1_per_GPa": 1.1, "kinetic_energy_and_motion": "O 71%, P 22%; bends PO₄ groups"}, {"frequency_cm-1": 498, "symmetry": "Au", "allowed_in": "infrared", "gruneisen_parameter": null, "slope_cm-1_per_GPa": null, "kinetic_energy_and_motion": "O 90%"}, {"frequency_cm-1": 505, "symmetry": "Ag", "allowed_in": "Raman", "gruneisen_parameter": 0.27, "slope_cm-1_per_GPa": 1.6, "kinetic_energy_and_motion": "O 77%"}, {"frequency_cm-1": 505, "symmetry": "Bu", "allowed_in": "infrared", "gruneisen_parameter": 0.59, "slope_cm-1_per_GPa": 3.5, "kinetic_energy_and_motion": "O 74%, P 19%"}, {"frequency_cm-1": 508, "symmetry": "Bg", "allowed_in": "Raman", "gruneisen_parameter": 0.28, "slope_cm-1_per_GPa": 1.6, "kinetic_energy_and_motion": "O 95%"}, {"frequency_cm-1": 521, "symmetry": "Ag", "allowed_in": "Raman", "gruneisen_parameter": 0.3, "slope_cm-1_per_GPa": 1.8, "kinetic_energy_and_motion": "O 61%, P 36%; bends PO₄ groups"}, {"frequency_cm-1": 529, "symmetry": "Bu", "allowed_in": "infrared", "gruneisen_parameter": 0.2, "slope_cm-1_per_GPa": 1.2, "kinetic_energy_and_motion": "O 68%, P 23%; bends PO₄ groups"}, {"frequency_cm-1": 583, "symmetry": "Bg", "allowed_in": "Raman", "gruneisen_parameter": 0.24, "slope_cm-1_per_GPa": 1.6, "kinetic_energy_and_motion": "O 81%, P 18%; bends PO₄ groups"}, {"frequency_cm-1": 583, "symmetry": "Au", "allowed_in": "infrared", "gruneisen_parameter": 0.07, "slope_cm-1_per_GPa": 0.5, "kinetic_energy_and_motion": "O 78%, P 20%; bends PO₄ groups"}, {"frequency_cm-1": 588, "symmetry": "Bu", "allowed_in": "infrared", "gruneisen_parameter": 0.16, "slope_cm-1_per_GPa": 1.1, "kinetic_energy_and_motion": "O 73%, P 22%; bends PO₄ groups"}, {"frequency_cm-1": 591, "symmetry": "Ag", "allowed_in": "Raman", "gruneisen_parameter": 0.18, "slope_cm-1_per_GPa": 1.2, "kinetic_energy_and_motion": "O 79%, P 18%; bends PO₄ groups"}, {"frequency_cm-1": 610, "symmetry": "Au", "allowed_in": "infrared", "gruneisen_parameter": 0.57, "slope_cm-1_per_GPa": 4.0, "kinetic_energy_and_motion": "O 77%, P 18%; bends PO₄ groups"}, {"frequency_cm-1": 616, "symmetry": "Bg", "allowed_in": "Raman", "gruneisen_parameter": 0.45, "slope_cm-1_per_GPa": 3.2, "kinetic_energy_and_motion": "O 82%; bends PO₄ groups"}, {"frequency_cm-1": 646, "symmetry": "Ag", "allowed_in": "Raman", "gruneisen_parameter": 0.47, "slope_cm-1_per_GPa": 3.6, "kinetic_energy_and_motion": "O 50%, P 43%; bends PO₄ groups"}, {"frequency_cm-1": 658, "symmetry": "Bu", "allowed_in": "infrared", "gruneisen_parameter": 0.52, "slope_cm-1_per_GPa": 4.0, "kinetic_energy_and_motion": "O 58%, P 36%; bends PO₄ groups"}, {"frequency_cm-1": 659, "symmetry": "Ag", "allowed_in": "Raman", "gruneisen_parameter": 0.36, "slope_cm-1_per_GPa": 2.8, "kinetic_energy_and_motion": "O 71%, P 19%; bends PO₄ groups"}, {"frequency_cm-1": 663, "symmetry": "Bu", "allowed_in": "infrared", "gruneisen_parameter": 0.36, "slope_cm-1_per_GPa": 2.8, "kinetic_energy_and_motion": "O 69%, P 21%; bends PO₄ groups"}, {"frequency_cm-1": 789, "symmetry": "Ag", "allowed_in": "Raman", "gruneisen_parameter": 0.64, "slope_cm-1_per_GPa": 5.9, "kinetic_energy_and_motion": "O 91%; stretches Ge–O"}, {"frequency_cm-1": 791, "symmetry": "Au", "allowed_in": "infrared", "gruneisen_parameter": 0.65, "slope_cm-1_per_GPa": 6.0, "kinetic_energy_and_motion": "O 84%, Ge 15%; stretches Ge–O"}, {"frequency_cm-1": 796, "symmetry": "Bg", "allowed_in": "Raman", "gruneisen_parameter": 0.62, "slope_cm-1_per_GPa": 5.8, "kinetic_energy_and_motion": "O 83%, Ge 16%; stretches Ge–O"}, {"frequency_cm-1": 800, "symmetry": "Bu", "allowed_in": "infrared", "gruneisen_parameter": 0.63, "slope_cm-1_per_GPa": 5.9, "kinetic_energy_and_motion": "O 92%; stretches Ge–O"}, {"frequency_cm-1": 897, "symmetry": "Ag", "allowed_in": "Raman", "gruneisen_parameter": 0.33, "slope_cm-1_per_GPa": 3.5, "kinetic_energy_and_motion": "O 77%, P 23%; stretches P–O antisymmetrically"}, {"frequency_cm-1": 905, "symmetry": "Bu", "allowed_in": "infrared", "gruneisen_parameter": 0.37, "slope_cm-1_per_GPa": 3.9, "kinetic_energy_and_motion": "O 75%, P 24%; stretches P–O antisymmetrically"}, {"frequency_cm-1": 976, "symmetry": "Ag", "allowed_in": "Raman", "gruneisen_parameter": 0.72, "slope_cm-1_per_GPa": 8.2, "kinetic_energy_and_motion": "O 77%, P 22%; stretches P–O"}, {"frequency_cm-1": 979, "symmetry": "Bu", "allowed_in": "infrared", "gruneisen_parameter": 0.61, "slope_cm-1_per_GPa": 7.0, "kinetic_energy_and_motion": "O 83%, P 17%; stretches P–O"}, {"frequency_cm-1": 1007, "symmetry": "Ag", "allowed_in": "Raman", "gruneisen_parameter": 0.54, "slope_cm-1_per_GPa": 6.4, "kinetic_energy_and_motion": "O 84%, P 16%; stretches P–O"}, {"frequency_cm-1": 1013, "symmetry": "Bu", "allowed_in": "infrared", "gruneisen_parameter": 0.42, "slope_cm-1_per_GPa": 5.0, "kinetic_energy_and_motion": "O 87%; stretches P–O"}, {"frequency_cm-1": 1037, "symmetry": "Ag", "allowed_in": "Raman", "gruneisen_parameter": 0.11, "slope_cm-1_per_GPa": 1.4, "kinetic_energy_and_motion": "O 77%, P 23%; stretches P–O"}, {"frequency_cm-1": 1040, "symmetry": "Bu", "allowed_in": "infrared", "gruneisen_parameter": 0.28, "slope_cm-1_per_GPa": 3.4, "kinetic_energy_and_motion": "O 65%, P 34%; stretches P–O antisymmetrically"}, {"frequency_cm-1": 1056, "symmetry": "Ag", "allowed_in": "Raman", "gruneisen_parameter": 0.44, "slope_cm-1_per_GPa": 5.4, "kinetic_energy_and_motion": "O 66%, P 34%; stretches P–O antisymmetrically"}, {"frequency_cm-1": 1069, "symmetry": "Bu", "allowed_in": "infrared", "gruneisen_parameter": 0.33, "slope_cm-1_per_GPa": 4.1, "kinetic_energy_and_motion": "O 65%, P 35%; stretches P–O antisymmetrically"}, {"frequency_cm-1": 1073, "symmetry": "Au", "allowed_in": "infrared", "gruneisen_parameter": 0.01, "slope_cm-1_per_GPa": 0.1, "kinetic_energy_and_motion": "O 60%, P 40%; stretches P–O antisymmetrically"}, {"frequency_cm-1": 1085, "symmetry": "Au", "allowed_in": "infrared", "gruneisen_parameter": 0.38, "slope_cm-1_per_GPa": 4.8, "kinetic_energy_and_motion": "O 60%, P 40%; stretches P–O antisymmetrically"}, {"frequency_cm-1": 1090, "symmetry": "Bu", "allowed_in": "infrared", "gruneisen_parameter": 0.55, "slope_cm-1_per_GPa": 7.1, "kinetic_energy_and_motion": "O 82%, P 17%; stretches P–O"}, {"frequency_cm-1": 1096, "symmetry": "Ag", "allowed_in": "Raman", "gruneisen_parameter": 0.62, "slope_cm-1_per_GPa": 7.9, "kinetic_energy_and_motion": "O 80%, P 18%; stretches P–O antisymmetrically"}, {"frequency_cm-1": 1106, "symmetry": "Bg", "allowed_in": "Raman", "gruneisen_parameter": 0.26, "slope_cm-1_per_GPa": 3.4, "kinetic_energy_and_motion": "O 59%, P 41%; stretches P–O antisymmetrically"}, {"frequency_cm-1": 1134, "symmetry": "Bg", "allowed_in": "Raman", "gruneisen_parameter": 0.25, "slope_cm-1_per_GPa": 3.3, "kinetic_energy_and_motion": "O 59%, P 41%; stretches P–O antisymmetrically"}], "bulk_modulus_GPa": 86, "percent_change_of_axes_for_1_percent_of_volume": {"a": 0.4, "b": 0.23, "c": 0.5}}, "structure": {"cell": {"a": 4.665, "b": 8.295, "c": 9.607, "beta": 104.33}, "sites": [["Cu", "2a", 0, 0, 0], ["Cu", "4f", 0.0562, 0.0656, 0.3326], ["Ge", "2e", 0.313, 0.25, 0.8235], ["P", "2e", 0.5032, 0.25, 0.1323], ["P", "2e", 0.5927, 0.25, 0.5464], ["O", "2e", 0.2967, 0.25, 0.43], ["O", "2e", 0.52, 0.25, 0.6966], ["O", "2e", 0.605, 0.25, 0.9859], ["O", "2e", 0.7947, 0.25, 0.2501], ["O", "4f", 0.1129, 0.0749, 0.8271], ["O", "4f", 0.232, 0.5984, 0.4657], ["O", "4f", 0.325, 0.0978, 0.1387]], "relaxed_in": "r²SCAN", "starting_structure": "a calculated one from the Materials Project"}, "ground_state": {"method": "r²SCAN", "program": "dft", "energy_above_hull_meV_per_atom": 17, "magnetic_order": "antiferromagnetic"}, "notes_on_the_results": {"notes": ["The lines at 77 and 498 cm⁻¹ move too unevenly on the two sides to have a single slope. Squeezing and stretching give Grüneisen parameters of 0.59 and −1.74 at 77 cm⁻¹; 0.59 and 0.22 at 498 cm⁻¹. Any other figure for such a line is the mean of the two sides', and counts as no value.", "A separate calculation of its harmonic spectrum, by frozen waves, found no imaginary mode at its own wavevectors.", "The remaining notes are on the crystal's structure and ground state.", "Without a U, the gap in r²SCAN of a compound with moments on an open d shell can be several times too narrow."]}, "run_times": {"this_property": ["r²SCAN relaxation in a fixed cell, 7 runs (64 atoms, 60 k-points, spin-polarised): from 2.0 min (4 steps) to 3.5 min (6 steps) on 16 vCPUs (AMD EPYC), summing to 18 min.", "r²SCAN finite-difference Γ-point phonons with their ground state, 3 runs (64 atoms, 24 k-points, spin-polarised): 58 to 69 min each on 16 vCPUs (Intel Xeon), summing to 3.2 h.", "Together these used 56 vCPU-hours."]}}